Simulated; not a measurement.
{"formula": "SiC", "space_group": "R3m", "property": "point defect", "of": {"defect": "interstitial H"}, "method": {"name": "r²SCAN supercell at one k-point, searched from several starting structures in PBEsol, corrected for its size, and set against HSE06's band edges", "program": "VASP 6.6.1, with our DFT code for the band edges and the permittivity, and pydefect 0.10.1 for the correction", "known_error": "Hydrogen's levels were 0.07 eV from measured ones on average in eight semiconductors; formation energies were 0.5 eV off for Schottky and Frenkel pairs, nearly all in halides, and a like calculation of neutral oxygen vacancies was 0.8 eV off."}, "notes": ["Charges from +1 to −1 were calculated, in a supercell of 144 atoms whose images lie 9.2 Å apart. There, at one mean-value k-point, away from Γ, VASP relaxed twelve defect structures with PBEsol, and then, with r²SCAN, the best at each charge that the defect held. A relaxation stops, often at its first step in the second functional, once it is predicted to gain under 4 meV more in the first or 8 meV in the second, and that gain is counted. One that runs out of steps may have up to 50 meV left. The size correction (after Kumagai and Oba) uses a static permittivity of 9.8 to 10.1 by axis.", "H₂ is taken as no richer than at 1000 K and 1 bar, and all else is at 0 K.", "Only its likeliest places were calculated, so a lower one may have been missed. Only the nearest neighbours are listed, so longer bonds may be left out. HSE06 often makes so wide a gap too narrow, by a few tenths of an eV or, in the widest, by over 2 eV, so levels may lie further from one edge or both than is given, and one just inside the true gap may be missed. The edges' error also passes into the formation energies of charged states, and of those with a shallow or localised carrier.", "The remaining notes are on the crystal's structure and ground state.", "The gap in r²SCAN is typically 20 to 30% too narrow, by our tests."], "structure": {"cell": {"a": 3.079, "c": 60.41}, "sites": [["Si", "3a", 0, 0, 0], ["Si", "3a", 0, 0, 0.0834], ["Si", "3a", 0, 0, 0.2083], ["Si", "3a", 0, 0, 0.2917], ["Si", "3a", 0, 0, 0.4584], ["Si", "3a", 0, 0, 0.5833], ["Si", "3a", 0, 0, 0.7084], ["Si", "3a", 0, 0, 0.8333], ["C", "3a", 0, 0, 0.0312], ["C", "3a", 0, 0, 0.1146], ["C", "3a", 0, 0, 0.2395], ["C", "3a", 0, 0, 0.3229], ["C", "3a", 0, 0, 0.4896], ["C", "3a", 0, 0, 0.6147], ["C", "3a", 0, 0, 0.7397], ["C", "3a", 0, 0, 0.8646]], "relaxed_in": "r²SCAN", "starting_structure": "a measured one from the Crystallography Open Database"}, "values": {"host_band_gap_eV": 2.61, "stable_charges": [1, -1], "transition_levels": [{"charges": "+1/-1", "above_valence_band_eV": 1.88, "below_conduction_band_eV": 0.73}], "formation_energy_with_fermi_level_at_valence_band_top_eV": {"+1": 1.27, "0": 3.74, "-1": 5.02}, "formation_energy_with_fermi_level_in_mid_gap_eV": 2.57, "growth_for_these_energies": {"favours_the_defect": "most", "chemical_potentials_from_elements_at_0_K_eV": {"H": -0.71}, "in_equilibrium_with": ["H₂ gas at 1000 K and 1 bar"]}}, "ground_state": {"method": "r²SCAN", "program": "our DFT code", "energy_above_hull_meV_per_atom": 0, "magnetic_order": "none"}, "notes_on_the_results": {"notes": ["Aligned by the mean electrostatic potential, HSE06's valence-band top lies 0.49 eV below r²SCAN's, and its conduction-band bottom 0.02 eV above r²SCAN's, whose gap is 2.10 eV with the supercell's settings. Unless it is said below, a deep level stays put while those edges move, so its depth changes by that edge's shift.", "The level (+1/−1) takes more than one electron at once (negative U), and there the charge 0 lies 0.60 eV higher.", "At a charge of +1, it has 1 C at 1.11 Å. At a charge of −1, it has 4 Si at 1.78 to 1.83 Å."]}, "run_times": {"this_property": ["Our DFT code, r²SCAN single point (16 atoms, 64 k-points): 6 s on 4 vCPUs (Intel Xeon 6975P-C).", "Our DFT code, HSE06 single point with band energies (16 atoms, 64 k-points, bands at 1 k-point): 32 s on 16 vCPUs (Intel Xeon).", "Our DFT code, r²SCAN single point with band energies (16 atoms, 121 k-points, bands at 4 k-points): 5 s on 4 vCPUs (AMD EPYC 9R45).", "Our DFT code, r²SCAN DFPT Γ-point phonons, permittivity and Born charges with their ground state (16 atoms, 64 k-points, further k-points of its own for the field's response): 25 s on 16 vCPUs (AMD EPYC).", "pydefect, finite-size charge corrections, 12 runs: 2 to 3 s each on 4 vCPUs (AMD EPYC), summing to 33 s.", "Its runs, timed or not, include those on the perfect crystal, and any on an element, but not those behind its hull of competing phases."]}}